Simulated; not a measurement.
{"formula": "KLaO2", "space_group": "P6_3/mmc", "property": "effective masses", "method": {"name": "r²SCAN without spin–orbit coupling or phonons, as the bare bands' conductivity masses, averaged over each edge's carriers at 300 K", "program": "The DFT code and BoltzTraP2 26.3.1", "known_error": "In our tests against HSE06 with spin–orbit coupling, r²SCAN's mean masses were 8% off for the electrons of 12 semiconductors and 13% off for the holes of nine, which were mostly too light."}, "notes": ["A carrier's mass is the harmonic mean over directions.", "The distance to the next band is the least at one k-point, among the states within 0.1 eV of the edge.", "The remaining notes are on the crystal's structure and ground state.", "The gap in r²SCAN is typically 20 to 30% too narrow, by our tests."], "caution": "Some of these results are doubtful; see the notes after them.", "structure": {"cell": {"a": 3.706, "c": 12.554}, "sites": [["K", "2c", "1/3", "2/3", 0.25], ["La", "2a", 0, 0, 0], ["O", "4f", "1/3", "2/3", 0.5962]], "relaxed_in": "r²SCAN", "starting_structure": "a calculated one from the Alexandria database"}, "values": {"electron_mass_mₑ": 1.0, "electron_masses_by_direction_mₑ": {"in the ab plane": 1.2, "along c": 0.79}, "electron_density_of_states_mass_mₑ": 2.2, "effective_density_of_conduction_states_at_300_K_per_cm3": 8.2e+19, "conduction_bottom_at": "M", "distance_to_the_next_conduction_band_eV": 0.45, "hole_mass_mₑ": 2.9, "hole_masses_by_direction_mₑ": {"in the ab plane": 2.2, "along c": 6.9}, "hole_density_of_states_mass_mₑ": 4.8, "effective_density_of_valence_states_at_300_K_per_cm3": 2.6e+20, "valence_top_at": "K", "distance_to_the_next_valence_band_eV": 0.0}, "ground_state": {"method": "r²SCAN", "program": "dft", "energy_above_hull_meV_per_atom": 9, "magnetic_order": "none"}, "notes_on_the_results": {"notes": ["With spin–orbit coupling the valence top is at M, so the holes' masses may differ from these.", "The remaining notes are on the crystal's structure and ground state.", "The crystal lies 9 meV per atom above another structure of this formula, a measured one (COD 1534369) in space group R-3m."]}, "run_times": {"this_property": ["r²SCAN single point with band energies, 4 runs (8 atoms, 72 k-points): from 9 s (bands at 40 k-points) to 24 s (bands at 166 k-points) on 4 vCPUs (Intel Xeon), summing to 72 s.", "r²SCAN single point with band energies, 2 runs (8 atoms, 72 k-points, bands at 320 k-points): 7 to 17 s each on 16 vCPUs (Intel Xeon).", "BoltzTraP2, band interpolation and Boltzmann transport (8 atoms, 8 bands, 331 irreducible k-points): 51 s on 4 vCPUs (AMD EPYC).", "Together these used 15 vCPU-minutes."]}}